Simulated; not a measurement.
{"film": "amorphous In–Ga–Zn oxide (In:Ga:Zn = 1:4:1)", "defect": "an oxygen vacancy", "method": "Plane-wave PAW DFT in VASP 6.6.1, with the potentials In_d, Ga_d_GW, Zn, O and H, at 450 eV, in a periodic amorphous cell of about 72 metal atoms, made self-consistent at the one k-point (¼, ¼, ¼). Each run begins with a rough one in PBEsol, which in a charged cell gives a BRMIX warning, as it starts from neutral atoms. Every run is a single point at a structure that r²SCAN relaxed in our DFT code, in a cell that a learned potential had quenched. A defect's structure is a minimum from a search about one site. It needn't be the lowest there, nor its charge the stable one. The cell has one defect for about 100 O, and a uniform background cancels any charge. Its O are matched to the perfect film's by the least movement, which also names any vacant site, and a distance from the defect is from the nearest of that site and its H. r²SCAN and LAK are meta-GGAs, and HSE06 is a screened hybrid. A shift is a core electron's binding energy, as XPS sees it, less its element's mean in the perfect cell. An initial-state shift has no hole, and is that of the depth of r²SCAN's 1s level, for the metals too. A shift with the hole comes from the cost in total energy of taking an electron from one atom's O 1s, In 3d, Ga 2p or Zn 2p shell and out of the cell, while the valence electrons relax, without spin, and the atoms and the other core electrons are held. That cost less the 1s level's depth is set against its mean over eight O, or two atoms of that metal, drawn at random from the perfect cell, and the difference is added to the initial-state shift. A defect's cell is aligned with the perfect one on the levels of the half of the atoms that lie furthest from the defect. The atoms described are any hydroxyl's O, the nearest metal to any H on metal and, where electrons are trapped, the nearby metal or pair of metals whose spheres gain most s electrons in r²SCAN. Beside an H, those must also match the metals that hold the electrons in our DFT code. If that leaves no O or no metal, the most changed one is added, which is that within 4 Å whose 1s level the defect moves most, up or down. In, Ga and Zn count as bonded to O within 2.65, 2.35 and 2.5 Å, and to H within 2.45, 2.2 and 2.25, and H to O within 1.3.", "film's_making": "The film is modelled by 8 cubic, periodic and stoichiometric cells of 174 atoms, with no surface and no hydrogen of their own. A learned potential cooled each from a melt, at 10 K/ps from 1,900 to 700 K, at no pressure. r²SCAN relaxed the cells to zero pressure, though a cube keeps a shear stress of about 1 GPa, and aged them: it put a vacancy (neutral, and +2) or a proton at each O, or a hydride beside each metal atom, relaxed, undid that and relaxed again, and kept any form that was over 0.04 eV lower with no O–O or metal–metal bond. A wider search can still find lower ones. A sputtered or ALD film isn't made so, and its structure may differ.", "known_errors": "An initial-state shift can have the wrong sign beside a defect: in our first 450 or so defects, r²SCAN's hole added 0.4 to 1.0 eV at a hydroxyl, and took 0.3 to 1.0 eV from a metal with trapped electrons, 0.2 ± 0.1 from a hydride's metal and 0.1 ± 0.2 from an O beside a vacancy. Beside a charged defect that was alone, with no free carriers, the shifts would be roughly 0.2 eV higher for each positive charge and lower for each negative one, which can be 100% of them, and that isn't added. The few drawn atoms leave the zero of the shifts with a hole unsure by about 0.04 eV, or 8% of a shift of 0.5 eV. In five defects' cells, a cutoff of 600 eV or four k-points moved r²SCAN's shifts by at most 0.01 eV, or 2% of their mean size. Between gases, such shifts were within about 5% of those of PySCF with all electrons, though each metal had only two or three gases. No larger cell was tried, and no second code has repeated a film.", "lab_check": "Against hydroxyls' measured O 1s shifts in eight crystalline hydroxides and oxyhydroxides, r²SCAN's were 14% (0.16 eV) off on average, mostly too small, which passes our bar of 25%. LAK's and HSE06's were 12% off. In amorphous InGaZnO₄, ZnGa₂O₄ and ZnAl₂O₄, seven separations of O 1s from a metal's line, less the same in that metal's own oxide, were 92% (0.23 eV) off in r²SCAN, which misses that bar, though the sources themselves scatter by 0.1 to 0.3 eV. The shifts of metal–metal bonds in GaSe and InSe had the right sign and were 33% too small, but are too few for a test. No shift at a vacancy or a hydride was checked.", "series": "XPS shifts: oxygen vacancies in amorphous In–Ga–Zn oxide (In:Ga:Zn = 1:4:1)", "cell": {"name": "cell 8, site 82", "atoms_with_no_defect": "In12 Ga48 Zn12 O102", "side_Å": 12.8, "film's_density_g/cm³": 5.53}, "charge": "0", "metals_about_the_vacant_site_in_the_perfect_film": "Ga3", "atoms_within_4_Å_of_the_defect_or_described_below,_by_their_numbers_in_this_cell,_xyz_in_Å": "the vacant site: 0.00 0.00 0.00; Ga 59: 1.18 0.40 0.88; Ga 33: -1.29 0.40 1.09; O 87: 2.10 0.75 -0.70; Ga 16: 1.37 -0.44 -2.02; O 152: 0.25 0.96 -2.65; O 120: 2.02 -1.90 -0.82; O 92: -0.44 -2.42 1.54; O 83: -2.14 -0.37 -2.03; O 132: -1.22 2.38 1.32; O 167: 2.15 -0.80 1.93; O 127: -0.89 0.15 2.95; O 135: -3.08 0.20 0.61; O 104: 1.61 1.86 2.17; Ga 40: -1.55 1.22 -2.63; Ga 42: 2.09 2.51 -1.19; Ga 35: 1.35 -2.41 2.17; O 107: 0.55 -1.98 -2.90; Ga 47: -0.91 3.52 -0.13; Ga 26: -3.42 -1.08 -0.70; O 161: 0.92 3.58 -0.25; O 166: -1.53 2.93 -1.78; Ga 49: 0.33 1.45 3.50; O 105: -2.49 -2.74 -1.02; In 2: -1.53 -2.26 -2.83", "atoms": [{"line": "O 1s of atom 135", "is": "the most changed O within 4 Å", "neighbours_(and_how_many_O_each_metal_has)": "Ga at 1.86 Å (5 O), Ga at 1.86 Å (3 O)", "from_the_defect_Å": 3.15, "in_the_perfect_film": "Ga at 1.83 Å (4 O), Ga at 1.87 Å (5 O), Ga at 2.26 Å (6 O)", "moved_from_there_Å": 0.14, "initial-state_shift_in_r²SCAN_eV": -0.38, "of_which_the_change_from_the_perfect_film_eV": -0.27, "shift_with_the_hole_eV": {"r²SCAN": -0.6, "LAK": -0.59, "HSE06": -0.62}}, {"line": "Ga 2p of atom 33", "is": "a metal with a share of the trapped electrons", "neighbours": "O at 1.86, 1.92 and 1.99 Å; nearest metal Ga at 2.47 Å", "from_the_defect_Å": 1.73, "in_the_perfect_film": "O at 1.83, 1.84, 1.86 and 1.96 Å; nearest metal Ga at 3.05 Å", "moved_from_there_Å": 0.17, "s_electrons_gained_in_r²SCAN": 0.1, "initial-state_shift_in_r²SCAN_eV": 0.02, "of_which_the_change_from_the_perfect_film_eV": -0.04, "shift_with_the_hole_eV": {"r²SCAN": -0.41, "LAK": -0.43, "HSE06": -0.44}}, {"line": "Ga 2p of atom 59", "is": "a metal with a share of the trapped electrons", "neighbours": "O at 1.86, 1.87 and 2.00 Å; nearest metal Ga at 2.47 Å", "from_the_defect_Å": 1.52, "in_the_perfect_film": "O at 1.83, 1.85, 1.87 and 1.91 Å; nearest metal Ga at 2.80 Å", "moved_from_there_Å": 0.42, "s_electrons_gained_in_r²SCAN": 0.09, "initial-state_shift_in_r²SCAN_eV": 0.03, "of_which_the_change_from_the_perfect_film_eV": 0.03, "shift_with_the_hole_eV": {"r²SCAN": -0.4, "LAK": -0.43, "HSE06": -0.45}}], "other_atoms_within_4_Å": {"columns": "the atom (and its neighbours), its distance from the defect in Å, its initial-state shift in r²SCAN, and the change in that from the perfect film, in eV", "rows": ["O 87 (Ga3) 2.34 0.24 0.15", "Ga 16 (5 O, was 6 O) 2.48 0.05 0.06", "O 152 (Ga2Zn) 2.84 -0.42 0.12", "O 120 (Ga2Zn) 2.89 -0.17 0.14", "O 92 (Ga3) 2.90 0.14 0.06", "O 83 (InGa2) 2.97 -0.37 0.04", "O 132 (Ga3) 2.98 0.47 -0.18", "O 167 (InGa2) 3.00 -0.23 -0.18", "O 127 (Ga3) 3.08 -0.34 -0.17", "O 104 (In2Ga2) 3.28 0.19 -0.19", "Ga 40 (4 O) 3.29 -0.06 0.06", "Ga 42 (4 O) 3.47 0.24 0.06", "Ga 35 (4 O) 3.51 -0.21 -0.06", "O 107 (In2GaZn) 3.56 0.29 -0.01", "Ga 47 (4 O) 3.63 0.43 -0.02", "Ga 26 (5 O) 3.65 -0.51 -0.07", "O 161 (InGa2) 3.70 0.46 -0.03", "O 166 (Ga3) 3.75 0.67 0.05", "Ga 49 (4 O) 3.80 -0.26 -0.12", "O 105 (InGa2) 3.84 -0.29 -0.03", "In 2 (5 O) 3.93 -0.12 0.02"]}, "initial-state_shifts_in_r²SCAN_of_the_cell's_101_O": {"mean_change_from_the_perfect_film_of_the_14_within_4_Å_eV": -0.04, "greatest_eV": {"here": 0.77, "at_the_same_sites_in_the_perfect_film": 0.79}, "number_over_+0.8_eV": {"here": 0, "at_the_same_sites_in_the_perfect_film": 0}}, "mean_seconds_for_one_hole_on_16_vCPUs,_with_the_last_two_starting_from_r²SCAN's_orbitals": {"the start in PBEsol": 244, "r²SCAN": 390, "LAK": 397, "HSE06": 2643}, "run_times": ["r²SCAN ground state, with core levels and field gradients, in VASP, 2 runs (173 to 174 atoms): 799 to 1,038 s each on 16 vCPUs (AMD EPYC).", "single points with a core hole in r²SCAN, then LAK, then HSE06, in VASP, 3 runs (173 atoms): 3,385 to 3,913 s each on 16 vCPUs (AMD EPYC, Intel Xeon).", "LAK ground state, with core levels and field gradients, in VASP (173 atoms): 927 s on 16 vCPUs (AMD EPYC).", "HSE06 ground state, with core levels and field gradients, in VASP (173 atoms): 3,344 s on 16 vCPUs (Intel Xeon)."]}